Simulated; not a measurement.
{"series": "Core levels after a step on several surfaces: B₂H₆ dissociates at its B–H bond", "what_changes": "the surface", "about": "These values are gathered from the members' own records, and the series may have further members that aren't given here. A pair of members is compared in the methods that have both. The methods disagree on it if two put it in opposite orders, each by more than any stated margin, and it's otherwise too close to tell if one is within that margin. Signs are counted likewise. A percentage is null where the mean size is within the margin. Agreement between methods doesn't show that they're right.", "quantities": [{"quantity": "B 1s binding energy from the Fermi level, in eV", "methods_and_checks": ["Plane-wave PAW DFT in VASP 6.6.1, as the difference of total energies with and without a core hole, corrected on a surface for the hole's periodic images. Each functional takes the same structure, which r²SCAN+rVV10 in our DFT code relaxed, mostly from a learned potential's proposal. Each element's binding energies are tied to one measured line, so the functionals' agreement on their size shows little, and it's their changes between members that test them. The runs have a frozen core, and on our test molecules r²SCAN's 2p shifts of Al, Si, P and S were on average 6 to 7% larger than all-electron PySCF's, by up to 0.6 eV, and some metals' were off by as large a share or more. A small shift whose initial- and final-state parts nearly cancel can be off by a larger one. A member with unlike atoms of an element gives the sort that its note names. Unless the quantity names an element, that atom can be of another element from one member to the next, as the one that binds comes first. Outside metals each face has its own zero, its vacuum level, so a change of binding energy between faces includes that of their potentials, and spectra wouldn't show it as it stands. Members can differ in their site and coverage, and their own records have the known errors."], "members": [{"member": "bare Al(111)", "note": "1s of B in B2H5, bonded to 3 H and B, and to Al of the surface; its sort is unchecked against measurements", "r²SCAN": 189.12, "RPBE": 189.47, "PBEsol": 189.4}, {"member": "bare Co(0001)", "note": "1s of B in B2H5, bonded to 3 H and B, and to 3 Co of the surface; its sort is unchecked against measurements", "r²SCAN": 189.49, "RPBE": 189.9, "PBEsol": 189.79}, {"member": "bare Cu(111)", "note": "1s of B in B2H5, bonded to 3 H and B, and to 3 Cu of the surface; its sort is unchecked against measurements", "r²SCAN": 189.56, "RPBE": 189.94, "PBEsol": 189.85}, {"member": "bare Mo(110)", "note": "1s of B in B2H5, bonded to 3 H and B, and to 3 Mo of the surface; its sort is unchecked against measurements", "r²SCAN": 189.47, "RPBE": 189.84, "PBEsol": 189.76}, {"member": "bare TiN(100)", "note": "1s of B in B2H5, bonded to 3 H and B, and to Ti of the surface; its sort is unchecked against measurements", "r²SCAN": 188.89, "RPBE": 189.22, "PBEsol": 189.13}, {"member": "bare W(110)", "note": "1s of B in B2H5, bonded to 3 H and B, and to 3 W of the surface; its own record has a doubt; its sort is unchecked against measurements", "r²SCAN": 189.63, "RPBE": 190.0, "PBEsol": 189.91}], "agreement": {"margin": 0.1, "all methods": {"on_each_member's_sign": {"agree": 6, "disagree": 0}, "on_each_pair's_order": {"agree": 10, "disagree": 0, "too_close_to_tell": 5}}, "RPBE against r²SCAN": {"on_each_member's_sign": {"agree": 6, "disagree": 0}, "on_each_pair's_order": {"agree": 10, "disagree": 0, "too_close_to_tell": 5}, "mean_difference": 0.368, "mean_absolute_difference_as_percent_of_the_mean_size": 0.2, "mean_absolute_difference_in_changes_between_members_as_percent_of_their_mean_size": 9.7}, "PBEsol against r²SCAN": {"on_each_member's_sign": {"agree": 6, "disagree": 0}, "on_each_pair's_order": {"agree": 11, "disagree": 0, "too_close_to_tell": 4}, "mean_difference": 0.28, "mean_absolute_difference_as_percent_of_the_mean_size": 0.1, "mean_absolute_difference_in_changes_between_members_as_percent_of_their_mean_size": 6.7}}}, {"quantity": "shift from the substrate's own line, of a surface atom that the species has changed, in eV", "methods_and_checks": ["Plane-wave PAW DFT in VASP 6.6.1, as the difference of total energies with and without a core hole, corrected on a surface for the hole's periodic images. Each functional takes the same structure, which r²SCAN+rVV10 in our DFT code relaxed, mostly from a learned potential's proposal. Each element's binding energies are tied to one measured line, so the functionals' agreement on their size shows little, and it's their changes between members that test them. The runs have a frozen core, and on our test molecules r²SCAN's 2p shifts of Al, Si, P and S were on average 6 to 7% larger than all-electron PySCF's, by up to 0.6 eV, and some metals' were off by as large a share or more. A small shift whose initial- and final-state parts nearly cancel can be off by a larger one. A member with unlike atoms of an element gives the sort that its note names. Unless the quantity names an element, that atom can be of another element from one member to the next, as the one that binds comes first. Outside metals each face has its own zero, its vacuum level, so a change of binding energy between faces includes that of their potentials, and spectra wouldn't show it as it stands. Members can differ in their site and coverage, and their own records have the known errors."], "members": [{"member": "bare Al(111)", "note": "2p3/2 of surface Al bonded to 6 Al, and to B of the species; its sort is unchecked against measurements", "r²SCAN": -0.12, "RPBE": -0.06, "PBEsol": -0.06}, {"member": "bare Co(0001)", "note": "2p3/2 of surface Co bonded to H and 9 Co, and to B of the species; its own record has a doubt; its sort is unchecked against measurements", "r²SCAN": -0.05, "RPBE": -0.1, "PBEsol": -0.13}, {"member": "bare Cu(111)", "note": "2p3/2 of surface Cu bonded to H and 9 Cu, and to B of the species; its sort is unchecked against measurements", "r²SCAN": 0.06, "RPBE": 0.07, "PBEsol": 0.08}, {"member": "bare Mo(110)", "note": "3d5/2 of surface Mo bonded to H and 10 Mo, and to B of the species; its sort is unchecked against measurements", "r²SCAN": -0.15, "RPBE": -0.16, "PBEsol": -0.17}, {"member": "bare TiN(100)", "note": "2p3/2 of surface Ti bonded to 5 N, and to B of the species; its sort is unchecked against measurements", "r²SCAN": 0.12, "RPBE": 0.03, "PBEsol": -0.01}, {"member": "bare W(110)", "note": "4f7/2 of surface W bonded to H and 10 W, and to B of the species; its own record has a doubt; its sort is unchecked against measurements", "r²SCAN": -0.21, "RPBE": -0.2, "PBEsol": -0.2}], "agreement": {"margin": 0.1, "all methods": {"on_each_member's_sign": {"agree": 2, "disagree": 0, "too_close_to_tell": 4}, "on_each_pair's_order": {"agree": 7, "disagree": 0, "too_close_to_tell": 8}}, "RPBE against r²SCAN": {"on_each_member's_sign": {"agree": 2, "disagree": 0, "too_close_to_tell": 4}, "on_each_pair's_order": {"agree": 7, "disagree": 0, "too_close_to_tell": 8}, "mean_difference": -0.0117, "mean_absolute_difference_as_percent_of_the_mean_size": 32.4, "mean_absolute_difference_in_changes_between_members_as_percent_of_their_mean_size": 40.4}, "PBEsol against r²SCAN": {"on_each_member's_sign": {"agree": 2, "disagree": 0, "too_close_to_tell": 4}, "on_each_pair's_order": {"agree": 7, "disagree": 0, "too_close_to_tell": 8}, "mean_difference": -0.0233, "mean_absolute_difference_as_percent_of_the_mean_size": 45.1, "mean_absolute_difference_in_changes_between_members_as_percent_of_their_mean_size": 54.5}}}]}